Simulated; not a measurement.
{"property": "capture of carriers at a defect's level", "host": "wurtzite GaN", "formula": "GaN", "space_group": "P6_3mc", "defect": "Ca on a site of Ga next to P on a site of N", "symbol": "Ca_Ga–P_N", "level": "(+3/+2)", "method": "Every value is calculated by DFT, and not measured, in our plane-wave PAW DFT code. Each is under its method's name: the screened hybrid HSE06; DD-r²SCAN, which is r²SCAN with a share of 1/ε∞ = 0.184 of unscreened exact exchange; the middle-range hybrid HISS; or plain r²SCAN, whose gap is too narrow. The cell has 156 sites, on r²SCAN's lattice, with one mean-value k-point and smooth cutoffs centred on 480 eV (HSE06 and HISS) and 510 eV (DD-r²SCAN and r²SCAN). Each charge's start came from a search of many sites, shapes and spins in r²SCAN and HSE06, on an earlier build. HSE06 relaxed those starts. To find two states that a downhill path joins, one charge's structure is then given the other charge and relaxed. Each method relaxed both states at those spins, and followed each along the line through the minima, with closed shells kept unpolarised. Lower electronic states were searched for at both minima's structures, and not at the other points. The points take a looser SCF tolerance than the default, which moved a test's energy by under 0.2 meV. Where the carrier leaves its orbital on the defect, the difference of the two curves is extended as a straight line. Levels have Kumagai and Oba's correction (Phys. Rev. B 89, 195205), and count from that method's own band edges. The ions beyond the cell are added, as a second vibration that a point charge displaces, to the relaxation energies, Huang–Rhys factors, light, barriers and cross-sections. Cross-sections follow Alkauskas, Yan and Van de Walle (Phys. Rev. B 90, 075202), on each method's anharmonic curves. All take HSE06's electron–phonon coupling with the bands within 26 meV of the edge, uncorrected for the cell's charge, and a point charge's Sommerfeld factor at HSE06's harmonic mean mass. That analysis is by our own code. There is no spin–orbit coupling, dispersion term, vibrational entropy or narrowing of the gap by vibrations.", "lab_check": {"result": "This kind missed most of the marks that were set before it was compared with measurements. Only its levels passed. The figures are HSE06's, mostly for Si, Ge and GaN, and no gate oxide or silicon nitride was checked.", "levels": "Passed in HSE06 and DD-r²SCAN, and missed in the other two. 55 of 57 were found, and missed by 0.13 eV on average (10% of the gap), and by up to 0.67. DD-r²SCAN's missed by 0.13, HISS's by 0.18 and r²SCAN's by 0.28. Differences within a host missed by 0.14 eV, which is 90% of their mean size, though those over 0.2 eV had the right sign in 93% of pairs. The only three in oxides (Ga₂O₃ and ZnO) were all about 0.4 eV too shallow (34 to 71% of their depth). HSE06's gaps of GaN and AlN are 8% too narrow, and the other hybrids' 5 to 16% too wide. Oxides' gaps may be further off.", "relaxation_energies": "Missed. 20 were too large by 0.17 eV on average (53% of the measured mean), as an offset and not a factor, and the other hybrids' were larger still. In GaN about 0.07 eV of that comes from how the measured ones are defined. Changes within a host were good to 28%, and those over 0.1 eV had the right sign in 96% of pairs. Ten phonon energies were 37% too low, largely as they leave out the ions beyond the cell.", "light": "Missed. All 16 energies were too low, by 0.45 eV on average (17%; DD-r²SCAN's missed by 12% and HISS's by 11%) and by up to 1.3 in ZnO, though changes over 0.2 eV within a host all had the right sign. Ten widths in GaN were within 11% on average, but their order was unreliable.", "cross_sections": "Missed badly. 30 of 44 got a value. The 16 that release under three times their relaxation energy were off by a median factor of 10, and by up to 10⁵. The other 14 were off by a median factor of about 6,000, and by up to 10¹⁰ or more, nearly all too low, as were all 7 at attractive centres.", "barriers": "Missed. The cross-sections' own had a value for only 11, which missed by 0.02 eV on average, or as much as their size. Of the 16 classical barriers on the curves, 8 were under 0.1 eV, and the rest were 0.12 to 2.3 eV. So a high barrier or a small cross-section here doesn't show that the real capture is slow."}, "known_error": "A random sample, of 69 levels of 25 defects, was repeated in HSE06 in a cell about twice as large, at one k-point. In gaps over 2 eV the levels moved by 0.3% of the gap on average, the relaxation energies by 1.5% of their mean and the barriers by 5% of theirs. In narrower gaps those were 1.3%, 7% and 27%, the last mostly in a few cases. Cross-sections typically moved under twofold, but at worst by over 10⁵ (in Ge). By the later, fuller set of those repeats, about one in nine distances between the minima, and one in seven Huang–Rhys factors, moved by 10% or more. Searching 26 crossings in all coordinates changed their barriers by about 20% of their mean, and lowered 5 by over 0.1 eV. In a small cell, VASP's HSE06 repeated 172 sums of the two relaxation energies to 0.3% of their mean in the wider gaps, and to 0.5% in the narrower. In one more it ended in another electronic state, and was 55% higher. A barrier that rests on an extended curve is rough. Searching 61 defects again, with three times the random moves, found a lower state at 7 of their 183 stable charges (4%).", "definitions": "Q is the mass-weighted distance along the straight line from the higher charge's minimum (x = 0) to the lower's (x = 1). A charge's relaxation energy is its energy at the other's structure above its own minimum. Its phonon energy is from the cell's curvature along Q about that minimum, and its Huang–Rhys factor counts the phonons in its relaxation. A barrier on the curves is the least classical energy at which the two states meet, with the carrier at its band's edge. Tunnelling or a crossing off the line can make a real activation energy far lower, and a repulsive centre's field adds to it. Marcus's is (released − λ)²/4λ, for the mean relaxation energy λ, where the two are within twofold. A capture is inverted if it releases more than the final charge's relaxation energy. Light's energies are vertical ones, between the level and that band's edge. They're given where they lie in the gap and both charges keep the carrier on the defect, and don't show that it glows. A width is at half height, for a Gaussian. It takes one vibration along the line for all those in the cell, and so is narrower than they would give wherever soft and stiff ones both take part. A cross-section is for direct capture by many phonons alone, into one final structure, and is the coefficient over √(3kT/m), with the density-of-states mass. It leaves out capture through excited or hydrogen-like states, other vibrations, Auger capture and light, so a real one can be far larger. The carrier is taken to be in its band, though many oxides trap holes by themselves. A host's atom between the sites, with an empty site beside it, has sometimes just swung aside by about 1 Å, with its bonds whole. A small v is a vacancy.", "notes_with_values_in_HSE06_unless_they_name_another_method": ["Some of these results are doubtful; see the notes after them."], "band_gap_eV": {"HSE06": 3.21, "DD-r²SCAN": 3.69, "HISS": 4.06, "r²SCAN": 2.36}, "level_above_valence_band_eV": {"HSE06": 0.75, "DD-r²SCAN": 0.88, "HISS": 1.14, "r²SCAN": 0.01}, "distance_between_the_minima_u½Å": {"HSE06": 8.75, "DD-r²SCAN": 8.9, "HISS": 9.18, "r²SCAN": 8.64}, "longest_move_of_an_atom_Å": {"HSE06": 0.78, "DD-r²SCAN": 0.79, "HISS": 0.81, "r²SCAN": 0.78}, "part_of_each_relaxation_energy_from_ions_beyond_the_cell_eV": 0.14, "states": [{"charge": 3, "net_spin_μB": 0, "structure_in_HSE06": "One P lies between the sites, with 2 N at 1.73 to 1.74 Å and 4 Ga at 2.17 to 2.71 Å. One Ca lies 0.33 Å from a 4-fold site of Ga, with 3 N at 2.20 to 2.27 Å. A 4-fold site of N is empty, 1.46 Å from the P and 1.63 Å from the Ca. Those two atoms are 3.00 Å apart. Of the host's other atoms, these have drawn together: Ga–N from 3.23 to 2.25 Å. Of the host's other atoms, these have drawn apart: N–Ga from 1.95 to 2.53 Å and Ga–N from 1.95 to 3.01 Å.", "relaxation_is_a_rough_one_from_an_extended_curve_in": "r²SCAN", "relaxation_energy_eV": {"HSE06": 1.66, "DD-r²SCAN": 1.65, "HISS": 2.05, "r²SCAN": 1.32}, "phonon_energy_meV": {"HSE06": 42, "DD-r²SCAN": 42, "HISS": 43, "r²SCAN": 41}, "Huang_Rhys_factor": {"HSE06": 37.0, "DD-r²SCAN": 38.0, "HISS": 46.0, "r²SCAN": 30.0}}, {"charge": 2, "net_spin_μB": 1, "structure_in_HSE06": "One P lies between the sites, with 1 N at 1.74 Å and 3 Ga at 2.28 to 2.33 Å. One Ca lies on a 4-fold site of Ga, with 3 N at 2.21 to 2.25 Å and 1 P at 2.76 Å. A 4-fold site of N is empty, 1.08 Å from the P and 1.69 Å from the Ca. Those two atoms are 2.76 Å apart. Of the host's other atoms, these have drawn apart: N–Ga from 1.95 to 2.77 Å.", "relaxation_is_a_rough_one_from_an_extended_curve_in": "r²SCAN", "relaxation_energy_eV": {"HSE06": 2.05, "DD-r²SCAN": 2.19, "HISS": 2.31, "r²SCAN": 2.17}, "phonon_energy_meV": {"HSE06": 36, "DD-r²SCAN": 37, "HISS": 38, "r²SCAN": 36}, "Huang_Rhys_factor": {"HSE06": 54.0, "DD-r²SCAN": 58.0, "HISS": 59.0, "r²SCAN": 58.0}}], "electron_capture": {"reaction": "Ca_Ga–P_N(+3) + e⁻ → Ca_Ga–P_N(+2)", "centre": "attractive", "energy_released_eV": {"HSE06": 2.46, "DD-r²SCAN": 2.81, "HISS": 2.92, "r²SCAN": 2.35}, "barrier_rests_on_an_extended_curve_in": "HSE06, DD-r²SCAN, HISS and r²SCAN", "barrier_on_the_curves_eV": {"HSE06": "0.0 to 0.2, by where the extension begins", "DD-r²SCAN": "0.1 to 0.3, by where the extension begins", "HISS": "0.1 to 0.3, by where the extension begins", "r²SCAN": 0.02}, "Marcus's_barrier_eV": {"HSE06": 0.05, "DD-r²SCAN": 0.1, "HISS": 0.06, "r²SCAN": 0.05}, "emitted_light_eV": {"HSE06": 0.41, "DD-r²SCAN": 0.62, "HISS": 0.61}, "no_cross_section": "The curves give none."}, "hole_capture": {"reaction": "Ca_Ga–P_N(+2) + h⁺ → Ca_Ga–P_N(+3)", "centre": "repulsive", "energy_released_eV": {"HSE06": 0.75, "DD-r²SCAN": 0.88, "HISS": 1.14, "r²SCAN": 0.01}, "Marcus's_barrier_eV": {"HSE06": 0.16, "DD-r²SCAN": 0.14, "HISS": 0.12, "r²SCAN": 0.43}, "absorbed_light_that_frees_the_carrier_eV": {"HSE06": 2.81, "DD-r²SCAN": 3.07, "HISS": 3.44}, "doubts_on_the_cross_section": "The coupling along the line is very weak, as it is where symmetry forbids it, so other vibrations, or a band just past the edge, may carry the capture. The coupling was taken at a minimum beyond the stretch over which the curves follow one orbital, so it may be another orbital's. A point charge overstates the repulsion of so heavy or weakly screened a carrier.", "direct_multiphonon_cross_section_at_300_K_cm²": {"HSE06": "under 1e-24", "DD-r²SCAN": "under 1e-24", "HISS": "under 1e-24", "r²SCAN": "under 1e-24"}, "in_HSE06": {"coupling_eV_per_u½Å": 0.0026, "coupling_taken_at": "Ca_Ga–P_N(+3)", "Sommerfeld_factor_at_300_K": 7.2e-05}}, "agreement_between_methods": {"the_level_lies": {"in the gap's lower half": "HSE06, DD-r²SCAN, HISS and r²SCAN"}, "the_electron's_capture_is": {"inverted": "HSE06, DD-r²SCAN, HISS and r²SCAN"}, "the_hole's_capture_is": {"not inverted": "HSE06, DD-r²SCAN, HISS and r²SCAN"}, "range_of_λ_among_the_hybrids_as_percent_of_its_mean": 16}, "atoms_in_HSE06": {"orbital_that_takes_the_carrier": "By Löwdin's projections at x = 0.43 and one k-point, which can make like atoms differ, it has 34% on P1 (mostly p), 21% on N1 (mostly p) and 9% on Ga2 (mostly p), and 5% on the half of the atoms that is furthest from the defect.", "bonds_and_near_distances_that_change_most_Å_from_+3_to_+2": ["N1–P1 1.733 → 2.939", "Ga5–N1 3.009 → 1.933", "N2–Ga4 2.163 → 2.775", "Ga3–N7 2.254 → 2.836", "N2–Ga1 2.535 → 2.019", "Ga2–P1 2.706 → 2.317"], "columns": "atom | place at x = 0, in Å from the defect's middle | move to x = 1, in Å | moments at x = 0 and 1, in μB | Bader charges likewise", "nearest_atoms": ["P1 | -1.38 -0.25 -0.47 | 0.41 -0.39 0.23 | 0.00 0.34 | 0.93 0.08", "Ca1 | 1.38 0.50 0.46 | 0.03 0.06 0.03 | 0.00 0.03 | 1.47 1.46", "N1 | -1.50 0.55 -2.00 | -0.14 0.20 -0.75 | 0.00 0.01 | -1.83 -1.67", "N2 | -3.07 -0.41 -0.09 | 0.38 0.01 -0.05 | 0.00 0.06 | -1.82 -1.79", "Ga1 | -1.56 1.28 1.06 | -0.29 -0.20 -0.10 | 0.00 0.08 | 1.37 1.51", "N3 | 3.35 -0.34 -0.05 | 0.00 -0.01 -0.01 | 0.00 0.01 | -1.73 -1.73", "Ga2 | -0.10 -2.36 0.66 | 0.11 -0.08 0.18 | 0.00 0.05 | 1.55 1.53", "N4 | 1.56 2.67 -0.03 | 0.02 0.03 -0.02 | 0.00 0.00 | -1.72 -1.73", "N5 | 1.56 0.67 2.71 | 0.00 -0.01 0.02 | 0.00 0.00 | -1.72 -1.73", "Ga3 | 0.07 -0.31 -2.73 | -0.13 0.05 0.38 | 0.00 0.01 | 1.64 1.55", "N6 | -1.68 -3.14 -0.01 | 0.07 0.04 -0.01 | 0.00 0.17 | -1.67 -1.60", "Ga4 | -4.77 0.70 0.65 | -0.25 0.13 0.08 | 0.00 0.00 | 1.68 1.62", "Ga5 | -1.62 0.69 -5.00 | 0.00 0.03 0.33 | 0.00 0.00 | 1.63 1.70", "N7 | 0.03 -0.26 -4.98 | -0.01 0.02 -0.20 | 0.00 0.00 | -1.71 -1.70"]}, "curves_in_HSE06": {"columns": "x | Q in u½Å | the cell's energy in eV above its own minimum, of Ca_Ga–P_N(+3) | of Ca_Ga–P_N(+2). Brackets mark a point that the curve leaves out, as one charge's electrons are changing their state there or before it, and a dash one that wasn't obtained.", "points": ["-0.31 | -2.70 | 2.663 | –", "-0.24 | -2.14 | 1.448 | –", "-0.17 | -1.52 | 0.628 | –", "-0.12 | -1.09 | 0.287 | (2.380)", "0.00 | 0.00 | 0.000 | (1.912)", "0.14 | 1.25 | 0.218 | 1.574", "0.29 | 2.50 | 0.648 | 1.310", "0.43 | 3.75 | 1.084 | 1.027", "0.57 | 5.00 | 1.421 | 0.731", "0.71 | 6.25 | 1.618 | 0.456", "0.86 | 7.50 | 1.609 | 0.183", "1.00 | 8.75 | (1.513) | 0.000", "1.14 | 9.98 | (1.811) | 0.302", "1.19 | 10.45 | (2.119) | 0.618", "1.28 | 11.18 | (2.924) | 1.438", "1.36 | 11.86 | (4.122) | 2.655"]}, "host_crystal": {"primitive_cell_Å": ["3.1839 0.0000 0.0000", "-1.5920 2.7574 0.0000", "0.0000 0.0000 5.1846"], "supercell_matrix": [[3, -1, 1], [-2, -3, 2], [1, -2, -2]], "nearest_image_Å": 12.6, "means_over_directions_in_r²SCAN": {"optical_permittivity": 5.43, "static_permittivity": 9.95, "mean_longitudinal_optical_phonon_meV": 91}, "masses_of_one_band_and_valley_in_HSE06": {"electron": {"density_of_states": 0.2, "harmonic_mean": 0.2}, "hole": {"density_of_states": 1.4, "harmonic_mean": 0.51}}}, "notes_on_the_results": {"notes_with_values_in_HSE06_unless_they_name_another_method": ["In Ca_Ga–P_N(+3), P has left its site.", "Ca_Ga–P_N(+3) is never the lowest charge (a negative U), by at least 0.26 eV: +5 and +1 are equal at 0.49 eV from the valence band's edge.", "The search for starts, in HSE06 or r²SCAN, met a state well under its own lowest Ca_Ga–P_N(+3), at this charge or another, in which the host had rearranged further or another defect had formed. That state wasn't taken as a start.", "At the other charge's structure Ca_Ga–P_N(+3) has a lower electronic state than the one whose values are given: by 0.09 eV in HSE06 (net spin 2 μB), 0.16 eV in DD-r²SCAN (net spin 2 μB) and 0.24 eV in HISS (net spin 2 μB).", "This Ca_Ga–P_N(+2) lies 0.21 eV above the lowest that was found at that charge, and so is metastable. The level between the two charges' lowest states is at 0.54 eV from the valence band's edge.", "In Ca_Ga–P_N(+2), P has left its site.", "Ca_Ga–P_N(+2) is never the lowest charge (a negative U), by at least 0.31 eV: +5 and +1 are equal at 0.49 eV from the valence band's edge.", "In HSE06, DD-r²SCAN and HISS the range of the electron's barrier includes an extension from a point at which two orbitals seem to mix, which tends to be too high.", "In HSE06, DD-r²SCAN and HISS the carrier changes its orbital on the defect between the minima. The curves keep to one orbital, so barriers beyond that change are less sure.", "In HSE06, DD-r²SCAN, HISS and r²SCAN an atom moves by over 0.6 Å, so one straight vibration describes the change only roughly."]}, "run_times": ["HSE06 relaxation and search for lower electronic states in our DFT code, 4 runs (156 atoms): 23 to 48 s each on one H100.", "HSE06 in our DFT code: both charges' relaxations, the points of both curves, and the searches for lower electronic states (156 atoms): 273 s on one H100.", "HSE06 relaxation of the perfect supercell, and band edges in the primitive cell, in our DFT code (156 atoms): 19 s on one H200.", "HSE06 electron–phonon couplings with the band edges in our DFT code (156 atoms): 54 s on one H100.", "DD-r²SCAN in our DFT code: both charges' relaxations, the points of both curves, and the searches for lower electronic states (156 atoms): 311 s on one H100.", "DD-r²SCAN relaxation of the perfect supercell, and band edges in the primitive cell, in our DFT code (156 atoms): 17 s on one H200.", "HISS in our DFT code: both charges' relaxations, the points of both curves, and the searches for lower electronic states (156 atoms): 342 s on one H100.", "HISS relaxation of the perfect supercell, and band edges in the primitive cell, in our DFT code (156 atoms): 28 s on one H200.", "r²SCAN in our DFT code: both charges' relaxations, the points of both curves, and the searches for lower electronic states (156 atoms): 1,518 s on 32 vCPUs (AMD EPYC 9755).", "r²SCAN relaxation of the perfect supercell, and band edges in the primitive cell, in our DFT code (156 atoms): 12 s on one H200."]}